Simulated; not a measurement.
{"formula": "PbWO4", "space_group": "I4_1/a", "property": "the electronic and static permittivities, Born charges and optical vibrations at Γ", "method": {"name": "the dielectric response, starting from the crystal as relaxed in HSE06", "program": "our DFT code", "run_in": "HSE06", "by_quantity": ["birefringence: HSE06, of the electrons alone, at long wavelengths; in size", "refractive index: HSE06, of the electrons alone, at long wavelengths"], "in_general": "Perturbation theory gives the electronic permittivity and, except in most magnets, the Born charges. Where it can't take the ground state's functional, another stands in. Harmonic vibrations give the ions' part. Against measurements, r²SCAN's electronic permittivity was typically 5% off (HSE06's 2%), at worst 31% high or 66% low, and the top frequency 3%. Across 120 crystals, r²SCAN's static permittivity was typically 4% off below 20, and 21% above. Our DFT code gives the electrons' response and force constants. A repeat uses VASP. Our own scripts take slopes where runs give only forces or Berry phases, impose symmetry and sum rules, find the modes, and apply Gonze and Lee's formulas.", "caveats": ["Our DFT code calculated the response to a field and the vibrations at Γ by perturbation theory in HSE06, for the relaxed crystal. The force constants come from a coarser k-mesh than usual, and are corrected by the change that r²SCAN shows between the two. The field's k-mesh was a little too coarse. So the response is corrected by two thirds of the change that r²SCAN shows from that mesh to a converged one, since HSE06's electronic permittivity changed by about that share in our tests."]}, "structure": {"origin_choice": 2, "cell": {"a": 5.5, "c": 12.116}, "sites": [["Pb", "4a", 0, 0.25, 0.125], ["W", "4b", 0, 0.25, 0.625], ["O", "16f", 0.1375, 0.0183, 0.7062]], "relaxed_in": "HSE06", "starting_structure": "a measured one from the Crystallography Open Database"}, "values": {"electronic_permittivity": 4.25, "static_permittivity": 32.6, "refractive_index": 2.061, "birefringence": 0.052, "lowest_optical_vibration_at_Γ_in_cm⁻¹": 48, "highest_vibration_at_Γ_without_the_longitudinal_shift_in_cm⁻¹": 943, "highest_vibration_at_Γ_with_the_longitudinal_shift_in_cm⁻¹": 943}, "notes_on_the_results": {"notes": ["Our DFT code calculated the response to a field and the vibrations at Γ by perturbation theory in HSE06, for the relaxed crystal. The force constants come from a coarser k-mesh than usual, and are corrected by the change that r²SCAN shows between the two. The field's k-mesh was a little too coarse. So the response is corrected by two thirds of the change that r²SCAN shows from that mesh to a converged one, since HSE06's electronic permittivity changed by about that share in our tests. Uncorrected, its mean is 4.20.", "Electronic permittivity ε∞, with the ions held: 4.32 in the plane of a and b and 4.11 along c, with a mean of 4.25. Well below the gap and above the vibrations, the mean gives a refractive index of 2.061, and the birefringence is 0.052, with the lower index for a field along c.", "Born charges in e, as means over directions: Pb +3.80, W +4.90, O −2.17 (principal values −4.03, −1.57 and −0.92).", "Static permittivity, with the ions free and the cell held: 29.2 in the plane of a and b and 39.5 along c, with a mean of 32.6. Of the 28.4 that the ions add to the mean, 14.5 comes from the vibration at 64 cm⁻¹ (kinetic energy 46% Pb, 30% W and 24% O) and 10.8 from that at 48 cm⁻¹ (54% Pb, 35% W and 11% O). The polar vibrations' mean frequency, weighted by what each adds and taken over inverse squares, is 58 cm⁻¹.", "Optical vibrations at Γ, without the longitudinal shift, run from 48 to 943 cm⁻¹, and number 33. The lowest one's kinetic energy is 54% Pb, 35% W and 11% O, and the highest one's 100% O. With the field that a long polar wave brings, the polar vibrations reach 903 cm⁻¹ at most, so the highest frequency is still the 943 of one that isn't polar."]}, "run_times": {"this_calculation": ["Our DFT code, HSE06 DFPT Γ-point phonons with their ground state (12 atoms, 3×3×3 k-mesh): 3.9 min on 16 vCPUs (AMD EPYC).", "Our DFT code, r²SCAN DFPT Γ-point phonons with their ground state, 2 runs (12 atoms): 2.2 min (3×3×3 k-mesh) and 2.4 min (4×4×4 k-mesh) on 16 vCPUs (Intel Xeon).", "Our DFT code, HSE06 single point (12 atoms, 16 k-points): 14 s on 16 vCPUs (AMD EPYC).", "Our DFT code, HSE06 DFPT permittivity and Born charges with their ground state (12 atoms, 16 k-points): 2.4 min on 16 vCPUs (AMD EPYC).", "Our DFT code, r²SCAN DFPT permittivity and Born charges with their ground state (12 atoms, 16 k-points): 52 s on 4 vCPUs (Intel Xeon).", "Our DFT code, r²SCAN DFPT permittivity and Born charges with their ground state (12 atoms, 4×4×4 k-mesh, 4×4×4 k-mesh for the field's response in a reduced basis): 81 s on 16 vCPUs (AMD EPYC).", "Together these used 3.4 vCPU-hours."]}}